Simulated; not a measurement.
{"formula": "Ba7Ca2Mn3Cr2O20", "space_group": "C2/m", "property": "effective masses", "method": {"name": "r²SCAN+U without spin–orbit coupling or phonons, as the bare bands' conductivity masses, averaged over each edge's carriers at 300 K", "program": "The DFT code and BoltzTraP2 26.3.1"}, "notes": ["A carrier's mass is the harmonic mean over directions.", "The distance to the next band is the least at one k-point, among the states within 0.1 eV of the edge.", "The moments are held in their order, which a real crystal may have lost at 300 K. Another order, even of nearly the same energy, can halve or double a heavy mass.", "Values are capped at 50 mₑ. A heavier mass is only rough, and the interpolation's noise can make it far too light.", "These masses can depend strongly on the U, and with the same U two codes differed by a quarter in one of our tests. Real carriers in such a crystal may hop as small polarons, which are left out.", "The remaining notes are on the crystal's structure and ground state.", "In our tests on oxides, the gap in r²SCAN with a U missed measured ones by 0.5 eV on average, and was about as often too wide as too narrow.", "r²SCAN+U can choose the wrong magnetic order, or give one to a crystal that really has none.", "With a U, an order of the d orbitals can distort a crystal far more than it really does."], "caution": "Some of these results are doubtful; see the notes after them.", "structure": {"cell": {"a": 10.091, "b": 5.83, "c": 17.488, "beta": 101.14}, "sites": [["Ba", "2a", 0, 0, 0], ["Ba", "4i", 0.1456, 0, 0.437], ["Ba", "4i", 0.2271, 0, 0.6801], ["Ba", "4i", 0.388, 0, 0.1652], ["Ca", "4i", 0.0739, 0, 0.2235], ["Mn", "2d", 0, 0.5, 0.5], ["Mn", "4i", 0.4508, 0, 0.3529], ["Cr", "4i", 0.303, 0, 0.909], ["O", "4i", 0.1317, 0, 0.8743], ["O", "4i", 0.278, 0, 0.293], ["O", "4i", 0.3289, 0, 0.0059], ["O", "4i", 0.3769, 0, 0.5698], ["O", "8j", 0.0072, 0.2708, 0.293], ["O", "8j", 0.0966, 0.2804, 0.5698], ["O", "8j", 0.1289, 0.2649, 0.1271]], "relaxed_in": "r²SCAN+U (U = 1.7 eV on Mn and 1 eV on Cr)", "starting_structure": "a calculated one from the Materials Project"}, "values": {"electron_mass_mₑ": 12, "electron_masses_by_direction_mₑ": {"along b": 3.9, "along a": "over 50", "normal to the ab plane": "over 50"}, "electron_density_of_states_mass_mₑ": 6.9, "effective_density_of_conduction_states_at_300_K_per_cm3": 4.6e+20, "distance_to_the_next_conduction_band_of_its_spin_eV": 0.04, "hole_mass_mₑ": 14, "hole_masses_by_direction_mₑ": {"along b": 4.9, "along a": "over 50", "normal to the ab plane": "over 50"}, "hole_density_of_states_mass_mₑ": 7.9, "effective_density_of_valence_states_at_300_K_per_cm3": 5.5e+20, "distance_to_the_next_valence_band_of_its_spin_eV": 0.02}, "ground_state": {"method": "r²SCAN+U", "program": "dft", "energy_above_hull_meV_per_atom": 0, "magnetic_order": "antiferromagnetic"}, "notes_on_the_results": {"notes": ["Electrons: 3.91 mₑ along b, 240 along a and 11000 normal to the ab plane, with a harmonic mean of 11.5. Their density-of-states mass, with all bands and valleys, is 6.92 mₑ. At the edge's own wavevector, the next band of its spin lies 0.08 eV higher. Among the states within 0.1 eV of the edge, that vertical distance falls to about 0.04 eV.", "Holes: 4.94 mₑ along b, 210 along a and 3200 normal to the ab plane, with a harmonic mean of 14.5. Their density-of-states mass, with all bands and valleys, is 7.86 mₑ. At the edge's own wavevector, the next band of its spin lies 0.04 eV lower. Among the states within 0.1 eV of the edge, that vertical distance falls to about 0.02 eV.", "The gap of these bands, 0.63 eV, is well under HSE06's, 2.23, but HSE06 can overstate the gaps of such compounds, so either may be the nearer.", "The magnetic cell is twice as large as the crystal's primitive cell. That folds the bands, so the next band can be the same one, brought from another wavevector.", "The remaining notes are on the crystal's structure and ground state.", "The crystal's relaxation began in space group R-3m with 34 atoms in the primitive cell, and didn't keep that symmetry."], "on_the_method": {"known_error": "We have no test on magnets or on bands as narrow as its electrons' and holes', whose masses depend strongly on the functional and the U, and whose real carriers often hop as small polarons."}}, "run_times": {"this_property": ["r²SCAN+U single point with band energies, 6 runs (68 atoms, 49 k-points, spin-polarised): from 83 s (bands at 20 k-points) to 7.2 min (bands at 160 k-points) on 16 vCPUs (AMD EPYC), summing to 30 min.", "BoltzTraP2, band interpolation and Boltzmann transport (68 atoms, 10 bands, 87 irreducible k-points): 2 s on 4 vCPUs (AMD EPYC).", "Together these used 8.1 vCPU-hours."]}}